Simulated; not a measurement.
{"formula": "Pd2ZrIn", "space_group": "Fm-3m", "property": "relaxed structure and ground state", "method": {"name": "optB88-vdW", "program": "VASP 6.6.1", "in_general": "The crystal is relaxed with density functional theory in VASP, a plane-wave PAW code, using optB88-vdW, a nonlocal van der Waals functional, with spin. DFT starts from a learned potential's guess (PET-MAD or PET-OMat) where that lies near the starting structure, and from the starting structure too where the guess goes far. A few collinear magnetic orders are tried wherever a moment survives, and the relaxation keeps the starting symmetry unless such an order lowers it. All this is at 0 K, for perfectly ordered crystals, without zero-point energy, spin–orbit coupling or a Hubbard U. VASP gives the energies, forces and stresses, and our own optimiser moves the atoms and the cell, with the stress corrected for the finite cutoff."}, "structure": {"cell": {"a": 6.616}, "sites": [["Pd", "8c", 0.25, 0.25, 0.25], ["Zr", "4a", 0, 0, 0], ["In", "4b", 0.5, 0.5, 0.5]], "relaxed_in": "optB88-vdW", "starting_structure": "a calculated one from the Materials Cloud three-dimensional crystals database, as copied in the data set Massive Atomic Diversity", "before_relaxation": {"space_group": "Fm-3m", "cell": {"a": 6.531}, "sites": [["Pd", "8c", 0.25, 0.25, 0.25], ["Zr", "4a", 0, 0, 0], ["In", "4b", 0.5, 0.5, 0.5]]}}, "values": {"volume_Å3_per_atom": 18.1, "density_g_per_cm3": 9.61, "formation_energy_eV_per_atom": -0.701, "band_gap_eV": 0.0, "magnetic_order": "none"}, "notes_on_the_results": {"notes": ["Relaxed Pd₂ZrIn: space group Fm-3m, 4 atoms in the primitive cell, 18.10 Å³ per atom, 9.61 g/cm³", "Neighbours: Pd has 4 In at 2.86 Å, 4 Zr at 2.86 Å and 6 Pd at 3.31 Å. Zr has 8 Pd at 2.86 Å and 6 In at 3.31 Å. In has 8 Pd at 2.86 Å and 6 Zr at 3.31 Å.", "Formation energy: −0.701 eV per atom, from fcc Pd (space group Fm-3m, ferromagnetic in optB88-vdW, unlike the real metal), hcp Zr (space group P6_3/mmc) and tetragonal In (space group I4/mmm).", "Magnetism: no moments. No lower state came from starting with parallel spins.", "Band gap (optB88-vdW): none, so it is a metal. The density of states at the Fermi level, averaged over about 0.1 eV, is 0.72 per eV per atom."]}, "run_times": {"this_calculation": ["VASP, optB88-vdW single point, 3 runs (4 atoms, light settings): from 22 s (7×7×7 k-mesh) to 60 s (7×7×7 k-mesh, spin-polarised) on 16 vCPUs, summing to 1.8 min.", "The learned potential PET-OMat, finite-difference Hessian to precondition DFT's relaxation, 2 runs (4 atoms): 9 s each on 4 vCPUs (Intel Xeon).", "VASP, optB88-vdW relaxation, 2 runs (4 atoms, 3 steps): 64 s (7×7×7 k-mesh) and 2.2 min (12×12×12 k-mesh) on 16 vCPUs (Intel Xeon).", "VASP, optB88-vdW single point with band energies (4 atoms, 9×9×9 k-mesh, bands at 68 k-points): 56 s on 16 vCPUs (Intel Xeon).", "Together these used 97 vCPU-minutes."]}}